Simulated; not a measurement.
{"formula": "IrSe2", "space_group": "Pnma", "property": "an insulator's band gap by Slater's half-occupation idea, a semilocal stand-in for GW", "method": {"name": "the DFT-1/2 method, starting from the crystal as relaxed in r²SCAN", "program": "VASP 6.6.1; Quantum ESPRESSO 7.5 for the free atoms' tabulated potentials", "run_in": "PBEsol-1/2", "in_general": "Ferreira, Marques and Teles's method (2008) adds to PBEsol the change in an atom's potential on losing half an electron, cut off to give the widest gap. It is self-consistent, without spin–orbit coupling. Against Tran and Blaha's measured gaps (2017), ours average 0.3 eV too wide for 32 semiconductors (at worst 1.0), and too narrow for five wide-gap oxides (0.5), seven wide-gap halides (1.0), and copper(I) oxide and halides (0.9). Quantum ESPRESSO's atomic code gives that change in the potential, and VASP the levels. Our own scripts trim the change, add it to the PAW data, choose the shells and radii, and find the band edges.", "caveats": ["Its base functional and its rule for d shells were kept here partly because the alternatives overshot measured gaps further, and this crystal may have been among those compared."]}, "values": {"band_gap_in_PBEsol-1/2_in_eV": 0.17, "excess_of_the_least_direct_gap_over_the_band_gap_in_PBEsol-1/2_in_eV": 0.42}, "structure": {"cell": {"a": 21.147, "b": 3.762, "c": 5.98}, "sites": [["Ir", "4c", 0.0764, 0.25, 0.0692], ["Ir", "4c", 0.3048, 0.25, 0.057], ["Se", "4c", 0.1223, 0.25, 0.4501], ["Se", "4c", 0.2617, 0.25, 0.6814], ["Se", "4c", 0.3614, 0.25, 0.4264], ["Se", "4c", 0.491, 0.25, 0.7236]], "relaxed_in": "r²SCAN", "starting_structure": "a measured one from the Crystallography Open Database"}, "notes_on_the_results": {"notes": ["Band gap in PBEsol-1/2, by VASP, on the structure that r²SCAN gave: 0.17 eV, indirect, from a point near k = (0.07, 0.16, 0.11) to the zone-boundary point k = (0, 0.5, 0.5). The least direct gap is 0.59 eV, at a point near k = (0, 0, 0.1). Here k is in the reciprocal axes of the conventional cell.", "In plain PBEsol, the valence top's projection on the atoms' orbitals is 59% Se p and 29% Ir d. A quarter of an electron was taken from Se 4p, since its atoms are bonded to corrected atoms and share the hole with them.", "The radii were scanned on a coarser k-mesh, where plain PBEsol gives no gap. With Se 4p's potential cut off at 1.45, 1.69 and 1.98 Å, the gap is 0.14, 0.18 and 0.14 eV, against 0.04 without it, so 1.70 Å was taken, at the peak of a curve through those. With Ir 5d's potential cut off at 0.48, 0.56 and 0.66 Å, the gap is 0.16, 0.16 and 0.14 eV, against 0.18 without it, so it was left out.", "With the correction, the projection is 57% Se p and 36% Ir d at the valence top, and 57% Ir d, 19% Se p, 11% Se s and 11% Ir s at the conduction bottom.", "Band gap in r²SCAN itself, by our DFT code in the ground state: 0.24 eV, indirect, from a point near k = (0, 0.15, 0.05) to the zone-boundary point k = (0, 0.5, 0.5)."]}, "run_times": {"this_calculation": ["VASP, PBEsol-1/2 ground state and band-edge search, with the coarser runs that choose the correction (24 atoms, 40 k-points): 56 min on 16 vCPUs (AMD EPYC)."]}}